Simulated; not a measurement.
{"formula": "C22H18N2O4", "space_group": "P-1", "property": "orbital make-up of the electronic states", "method": {"name": "r²SCAN+rVV10, with Löwdin's projections of the states", "program": "our DFT code", "known_error": "In our tests on 61 crystals, our DFT code and VASP agreed within 0.05 eV on a centre and 1 point on a share nine times in ten, but another choice of orbitals often changes a share by 10 to 60% of itself, and typically moves a centre by 0.1 eV, or by 0.3 for an early metal's d and 0.7 for a metal's p."}, "notes": ["Our DFT code projects the states on free atoms' orbitals, made orthogonal by Löwdin's method, and our own script averages over energy, so counts and shares are approximate.", "A shell's centre is the mean energy of the middle 80% of its filled states, over all its element's atoms, and its marks are the means around their 10% and 90% points. Its count includes its share of the bonds, so a formally empty shell has one too.", "Energies are from the valence-band top, and states are counted down to −12 eV. A shell may have gaps between its marks, so its centre is a mean and needn't be a level. Weight in a distant band can pull a mark far out, and the centre too.", "The shares of the highest filled and the lowest empty state are means over any states that are degenerate with them. Those within 0.3 eV can differ, since a flatter band nearby can outweigh that state.", "The rest of the states lies in shells that aren't named, such as most elements' outer s, or in no orbital, as between the atoms.", "The remaining notes are on the crystal's structure and ground state.", "In a crystal of molecules, the gap in r²SCAN+rVV10 was typically 35 to 45% narrower than by G₀W₀ in our tests."], "caution": "Some of these results are doubtful; see the notes after them.", "values": {"filled_shells": {"C 2p": {"electrons_per_atom": 2.8, "centre_eV": -4.84, "lower_mark_eV": -9.5, "upper_mark_eV": -1.0}, "H 1s": {"electrons_per_atom": 0.7, "centre_eV": -5.89, "lower_mark_eV": -10.1, "upper_mark_eV": -3.1}, "O 2p": {"electrons_per_atom": 4.7, "centre_eV": -3.58, "lower_mark_eV": -8.0, "upper_mark_eV": -0.8}, "N 2p": {"electrons_per_atom": 3.6, "centre_eV": -4.14, "lower_mark_eV": -9.6, "upper_mark_eV": -1.0}}, "shares_within_0.3_eV_of_the_valence_band_top_percent": {"C 2p": 92, "N 2p": 7, "O 2p": 1, "the rest": 1}, "shares_within_0.3_eV_of_the_conduction_band_bottom_percent": {"C 2p": 69, "O 2p": 25, "N 2p": 2, "the rest": 4}, "shares_of_the_highest_filled_state_percent": {"C 2p": 93, "N 2p": 7}, "shares_of_the_lowest_empty_state_percent": {"C 2p": 67, "O 2p": 29, "H 1s": 1, "the rest": 4}}, "structure": {"cell": {"a": 3.728, "b": 10.588, "c": 11.792, "alpha": 67, "beta": 91.43, "gamma": 88.18}, "sites": [["C", "2i", 0.0104, 0.0358, 0.4395], ["C", "2i", 0.1725, 0.9789, 0.3553], ["C", "2i", 0.2223, 0.1702, 0.9544], ["C", "2i", 0.247, 0.3005, 0.9511], ["C", "2i", 0.3054, 0.403, 0.3605], ["C", "2i", 0.3355, 0.5351, 0.3525], ["C", "2i", 0.3408, 0.1427, 0.8539], ["C", "2i", 0.3913, 0.4034, 0.848], ["C", "2i", 0.4254, 0.5402, 0.8365], ["C", "2i", 0.4253, 0.365, 0.2652], ["C", "2i", 0.4891, 0.6341, 0.2489], ["H", "2i", 0.0844, 0.8576, 0.6026], ["H", "2i", 0.1188, 0.0896, 0.0338], ["H", "2i", 0.1598, 0.3243, 0.0279], ["H", "2i", 0.1872, 0.3271, 0.4403], ["H", "2i", 0.2433, 0.5663, 0.4246], ["H", "2i", 0.3279, 0.041, 0.8524], ["H", "2i", 0.3288, 0.5694, 0.9093], ["H", "2i", 0.3571, 0.813, 0.3383], ["H", "2i", 0.3959, 0.261, 0.2711], ["O", "2i", 0.2419, 0.0546, 0.2498], ["O", "2i", 0.238, 0.8453, 0.4034], ["N", "2i", 0.4808, 0.2359, 0.7567]], "relaxed_in": "r²SCAN+rVV10", "starting_structure": "a measured one from the Crystallography Open Database"}, "ground_state": {"method": "r²SCAN+rVV10", "program": "our DFT code", "energy_above_hull_meV_per_atom": 192, "magnetic_order": "none"}, "notes_on_the_results": {"notes": ["What a shell has below the lowest energy that is counted, as in the 2s bands of N, O and F, is left out, so its count can be short. That limit may run through a band here, so the marks and centres of H 1s may depend on it.", "The remaining notes are on the crystal's structure and ground state.", "Its volume ends 5% smaller than in the measured structure from which it began. The calculation leaves out thermal and zero-point expansion."]}, "run_times": {"this_property": ["Our DFT code, r²SCAN+rVV10 single point with density of states (46 atoms, 63 k-points, 450-point k-mesh for the density of states): 1.7 min on 16 vCPUs (Intel Xeon)."]}}